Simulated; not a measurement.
{"formula": "ZnSO4", "space_group": "F-43m", "property": "Bader charges", "method": {"name": "r²SCAN, with Bader's analysis of the density", "program": "our DFT code", "known_error": "In our tests on over 100 crystals, our DFT code's and VASP's mean charges of an element differed by 0.01 e in the median, and by about 0.3 e at most, in perchlorates, where our DFT code's match a calculation with all the electrons."}, "notes": ["A Bader charge is not an oxidation state: in a salt it's usually smaller, and in an alloy it also counts how the atoms share the space.", "Our own script averages the atoms' charges, and gives any maximum of the density on a bond between two like atoms of a non-metal or metalloid to those atoms.", "The remaining notes are on the crystal's structure and ground state.", "A real form can lie above another if it is made at high pressure or temperature. DFT can also misrank two forms, as r²SCAN puts rutile above anatase, and hcp Co above bcc.", "The gap in r²SCAN is typically 20 to 30% too narrow, by our tests."], "values": {"mean_charges_e": {"Zn": 1.54, "S": 4.2, "O": -1.43}, "mean_basin_volumes_Å3": {"Zn": 10.8, "S": 3.3, "O": 17.4}}, "structure": {"cell": {"a": 7.789}, "sites": [["Zn", "4a", 0, 0, 0], ["S", "4c", 0.25, 0.25, 0.25], ["O", "16e", 0.1414, 0.1414, 0.1414]], "relaxed_in": "r²SCAN", "starting_structure": "a calculated one from the Materials Project"}, "ground_state": {"method": "r²SCAN", "program": "our DFT code", "energy_above_hull_meV_per_atom": 97, "magnetic_order": "none"}, "notes_on_the_results": {"notes": ["The basins leave out 29% of the cell, where the density is under 0.001 electrons per bohr³.", "The remaining notes are on the crystal's structure and ground state.", "The crystal lies 97 meV per atom above another structure of this formula, one built by analogy with a form of MgSO₄, in space group Cmcm."]}, "run_times": {"this_property": ["Our DFT code, r²SCAN single point with Bader charges (6 atoms, 7×7×7 k-mesh): 8 s on 4 vCPUs (AMD EPYC)."]}}